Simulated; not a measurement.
{"formula": "Zr2Ni2AlSb", "space_group": "I-42d", "property": "infrared spectrum", "method": {"name": "r²SCAN, from the harmonic vibrations at Γ and the Born charges", "program": "dft", "known_error": "In our tests of r²SCAN on 200 measured infrared and Raman lines of 41 crystals, half of the frequencies were within 1.6% and nine in ten within 7%, soft ones worst, but no intensity was compared with a measurement."}, "notes": ["By symmetry, the optical modes are 2A1 + 4B1, seen in Raman spectra alone; 4B2 + 10E, seen in both Raman and infrared spectra; and 3A2, seen in neither.", "Only a few kinds of bond are examined in naming a mode's motion, so it may also stretch others.", "The lines are at their harmonic, transverse frequencies. Stability away from Γ wasn't calculated. Intensities are areas, averaged over directions and for a mole of the formula as it's written. A relative one has the largest as 100, and is null where symmetry forbids the line. Brackets give the direction of the field that is absorbed. Only the main shares of the kinetic energy are given.", "The values leave out spin–orbit coupling.", "The remaining notes are on the crystal's structure and ground state.", "In an intermetallic compound, boride, carbide or silicide of a transition metal, the gap in r²SCAN can be too wide as well as too narrow."], "values": {"infrared_active_lines": 14, "strongest_line_cm-1": 236, "its_intensity_km_per_mol": 665, "total_intensity_km_per_mol": 2029, "highest_polar_longitudinal_frequency_cm-1": 312, "lines": [{"frequency_cm-1": 105, "symmetry": "B1", "relative_intensity": null, "raman_active": true, "kinetic_energy": "Sb 51%, Zr 44%"}, {"frequency_cm-1": 108, "symmetry": "E (⊥ c)", "relative_intensity": 0, "raman_active": true, "kinetic_energy": "Sb 52%, Zr 43%"}, {"frequency_cm-1": 120, "symmetry": "E (⊥ c)", "relative_intensity": 0, "raman_active": true, "kinetic_energy": "Zr 66%, Sb 24%"}, {"frequency_cm-1": 135, "symmetry": "E (⊥ c)", "relative_intensity": 0, "raman_active": true, "kinetic_energy": "Zr 66%, Sb 17%"}, {"frequency_cm-1": 163, "symmetry": "B2 (∥ c)", "relative_intensity": 2, "raman_active": true, "kinetic_energy": "Sb 64%, Ni 19%"}, {"frequency_cm-1": 176, "symmetry": "E (⊥ c)", "relative_intensity": 4, "raman_active": true, "kinetic_energy": "Ni 72%"}, {"frequency_cm-1": 180, "symmetry": "A2", "relative_intensity": null, "raman_active": false, "kinetic_energy": "Zr 74%, Ni 26%"}, {"frequency_cm-1": 180, "symmetry": "A1", "relative_intensity": null, "raman_active": true, "kinetic_energy": "Zr 72%, Ni 28%"}, {"frequency_cm-1": 186, "symmetry": "B1", "relative_intensity": null, "raman_active": true, "kinetic_energy": "Zr 39%, Sb 38%"}, {"frequency_cm-1": 187, "symmetry": "E (⊥ c)", "relative_intensity": 2, "raman_active": true, "kinetic_energy": "Ni 87%"}, {"frequency_cm-1": 205, "symmetry": "A2", "relative_intensity": null, "raman_active": false, "kinetic_energy": "Ni 79%, Zr 21%"}, {"frequency_cm-1": 209, "symmetry": "A1", "relative_intensity": null, "raman_active": true, "kinetic_energy": "Ni 72%, Zr 28%"}, {"frequency_cm-1": 216, "symmetry": "B2 (∥ c)", "relative_intensity": 30, "raman_active": true, "kinetic_energy": "Ni 75%, Zr 19%"}, {"frequency_cm-1": 223, "symmetry": "B1", "relative_intensity": null, "raman_active": true, "kinetic_energy": "Ni 87%", "motion": "stretches Ni–Sb"}, {"frequency_cm-1": 225, "symmetry": "E (⊥ c)", "relative_intensity": 61, "raman_active": true, "kinetic_energy": "Ni 44%, Sb 29%, Zr 24%", "motion": "stretches Ni–Sb"}, {"frequency_cm-1": 230, "symmetry": "A2", "relative_intensity": null, "raman_active": false, "kinetic_energy": "Ni 95%", "motion": "stretches Ni–Sb"}, {"frequency_cm-1": 236, "symmetry": "E (⊥ c)", "relative_intensity": 100, "raman_active": true, "kinetic_energy": "Zr 60%, Ni 30%"}, {"frequency_cm-1": 238, "symmetry": "B2 (∥ c)", "relative_intensity": 64, "raman_active": true, "kinetic_energy": "Ni 79%, Zr 17%", "motion": "stretches Ni–Sb"}, {"frequency_cm-1": 246, "symmetry": "E (⊥ c)", "relative_intensity": 18, "raman_active": true, "kinetic_energy": "Zr 47%, Ni 28%, Sb 24%", "motion": "stretches Ni–Sb"}, {"frequency_cm-1": 298, "symmetry": "E (⊥ c)", "relative_intensity": 7, "raman_active": true, "kinetic_energy": "Al 84%"}, {"frequency_cm-1": 306, "symmetry": "E (⊥ c)", "relative_intensity": 13, "raman_active": true, "kinetic_energy": "Al 79%, Zr 19%"}, {"frequency_cm-1": 311, "symmetry": "B2 (∥ c)", "relative_intensity": 3, "raman_active": true, "kinetic_energy": "Al 90%"}, {"frequency_cm-1": 329, "symmetry": "B1", "relative_intensity": null, "raman_active": true, "kinetic_energy": "Al 84%"}]}, "structure": {"cell": {"a": 6.022, "c": 12.049}, "sites": [["Zr", "8c", 0, 0, 0.244], ["Ni", "8d", 0.2454, 0.25, 0.125], ["Al", "4a", 0, 0, 0], ["Sb", "4b", 0, 0, 0.5]], "relaxed_in": "r²SCAN", "starting_structure": "a calculated one from the Open Quantum Materials Database"}, "ground_state": {"method": "r²SCAN", "program": "dft", "energy_above_hull_meV_per_atom": 0, "magnetic_order": "none"}, "notes_on_the_results": {"notes": ["The Born charges, as means over directions and each element's atoms, are 2.65 for Zr, −3.72 for Ni, 1.19 for Al and 0.95 for Sb. A line's dipole needn't follow from the mean Born charges, since their principal values run from 2.13 to 3.19 for Zr."]}, "run_times": {"this_property": ["r²SCAN DFPT Γ-point phonons, permittivity and Born charges with their ground state (12 atoms, 200 k-points, further k-points of its own for the field's response): 1.7 min on 16 vCPUs (AMD EPYC)."]}}